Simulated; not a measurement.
{"formula": "BiZnO3", "space_group": "R3", "property": "point defect", "of": {"defect": "interstitial H"}, "method": {"name": "DD-RSH-CAM supercell at one k-point, with the atoms held where r²SCAN left them after a search in PBEsol, and corrected for its size", "program": "VASP 6.6.1, with our DFT code for the band gap and the permittivities, and pydefect 0.10.1 for the correction"}, "notes": ["Charges from +1 to −1 were calculated, in a supercell of 60 atoms whose images lie 9.7 Å apart. There, at one mean-value k-point, away from Γ, VASP relaxed 14 defect structures with PBEsol, and then, with r²SCAN, the best at each charge that the defect held. A relaxation stops, often at its first step in the second functional, once it is predicted to gain under 4 meV more in the first or 8 meV in the second, and that gain is counted. One that runs out of steps may have up to 50 meV left. The size correction (after Kumagai and Oba) uses a static permittivity of 24 to 29 by axis.", "VASP then ran DD-RSH-CAM on three of the defect's structures and on the perfect cell, with the atoms held. Those are the states that were stable in r²SCAN or might become so, and the hybrid hasn't tested any other charge. The valence-band top is the perfect cell's highest level, moved by r²SCAN's step from its k-point to the true top, and the gap of 2.0 eV is DD-RSH-CAM's by our DFT code. These values leave out spin–orbit coupling, which hardly changes the ground state's gap. DD-RSH-CAM's share of exact exchange falls from 100% at short range to 16% at long range, which is the inverse of the crystal's electronic permittivity, and is half way between at 0.3 Å.", "Only its likeliest places were calculated, so a lower one may have been missed. Only the nearest neighbours are listed, so longer bonds may be left out.", "In our tests on nine oxides of Zn, Cd or main-group metals, DD-RSH-CAM's gap was always wider than the measured one, by 0.7 eV on average. So this gap may be too wide, and levels may lie nearer one edge or both than is given.", "The remaining notes are on the crystal's structure and ground state.", "The gap of an oxide of Zn, Cd, In or tetravalent Sn in r²SCAN is often half the real one."], "caution": "Some of these results are doubtful; see the notes after them.", "structure": {"cell": {"a": 5.568, "c": 14.167}, "sites": [["Bi", "3a", 0, 0, 0], ["Bi", "3a", 0, 0, 0.2759], ["Zn", "3a", 0, 0, 0.4895], ["Zn", "3a", 0, 0, 0.771], ["O", "9b", 0.0138, 0.3126, 0.8756], ["O", "9b", 0.0292, 0.6181, 0.0458]], "relaxed_in": "r²SCAN", "starting_structure": "a calculated one from the Alexandria database"}, "values": {"host_band_gap_eV": 2.0, "stable_charges": null, "transition_levels": [{"charges": "+1/-1", "above_valence_band_eV": null, "below_conduction_band_eV": null}]}, "ground_state": {"method": "r²SCAN", "program": "our DFT code", "energy_above_hull_meV_per_atom": 116, "magnetic_order": "none"}, "notes_on_the_results": {"notes": ["As the Fermi level rises through the gap, the defect's charge seems to go from +1 to −1. (+1/−1) isn't settled: at a charge of 0, not every starting structure settled in the search for a distortion that traps its electron. Whatever that state's energy, the charges +1 and −1 cross 1.30 eV above the valence-band top and 0.70 eV below the conduction-band bottom, so the donor level is at least that deep. The charge of −1 may not be stable at all, since the state at a charge of 0 may lie lower.", "Counting from the valence-band top, the study from r²SCAN's energies, in HSE06's gap of 1.5 eV, has (+1/−1) unsettled at 0.98 eV.", "At a charge of +1, it has 1 O at 0.98 Å. At a charge of −1, it has 1 O at 0.98 Å.", "Not every starting structure settled in the search for a distortion that traps an electron at a charge of +1, so a lower state at a charge of 0 may have been missed. In r²SCAN the lowest state at a charge of −1 came from the proton's own structure, and lies 0.26 eV below the best from the other starting structures. From +1 to that state the H stays bonded to O, and one Bi–O bond lengthens from 2.12 to 2.39 Å.", "The remaining notes are on the crystal's structure and ground state.", "Another structure of this formula, one from the Materials Project in space group P2_1/c, lies 21 meV per atom below the crystal."], "on_the_method": {"known_error": "This sort of defect wasn't checked systematically, but donors' levels deeper than 0.1 eV were 0.4 eV from measured ones on average, and anion vacancies' 0.2 eV."}}, "run_times": {"this_property": ["Our DFT code, r²SCAN DFPT permittivity and Born charges with their ground state (10 atoms, 6×6×6 k-mesh, further k-points of its own for the field's response): 13 s on 16 vCPUs (AMD EPYC).", "Our DFT code, RPA@r²SCAN dielectric matrix at one q-point with its ground state (10 atoms, 4 k-points, 1,138 empty bands, 150 eV screening cutoff): 17 s on 16 vCPUs (Intel Xeon).", "Our DFT code, DD-RSH-CAM single point (10 atoms, 5×5×5 k-mesh): 58 s on 16 vCPUs (Intel Xeon).", "Our DFT code, DD-RSH-CAM's screened stand-in single point with band energies (10 atoms, 5×5×5 k-mesh, bands at 2 k-points): 73 s on 16 vCPUs (Intel Xeon).", "Our DFT code, r²SCAN single point (10 atoms, 4×4×4 k-mesh): 6 s on 4 vCPUs (Intel Xeon 6975P-C).", "Our DFT code, HSE06 single point with band energies (10 atoms, 5×5×5 k-mesh, bands at 2 k-points): 54 s on 16 vCPUs (AMD EPYC).", "Our DFT code, r²SCAN single point with band energies (10 atoms, 196 k-points, bands at 4 k-points): 9 s on 4 vCPUs (AMD EPYC).", "Our DFT code, r²SCAN DFPT Γ-point phonons, permittivity and Born charges with their ground state (10 atoms, 6×6×6 k-mesh, further k-points of its own for the field's response): 31 s on 16 vCPUs (AMD EPYC).", "pydefect, finite-size charge corrections, 18 runs: 2 to 4 s each on 4 vCPUs (AMD EPYC), summing to 41 s.", "Its runs, timed or not, include those on the perfect crystal, and the semilocal search for the defect's structures."]}}